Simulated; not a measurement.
{"step": "Si–H + H₂O → Si–OH + H₂", "site": "a dangling bond on Si, backed by three Si", "place": "0.7 Å into the Si from interface 2, Si(001) under SiO₂", "stack": "SiO₂ on Si(001)", "series": ["water at one passivated site (at H137, a dangling bond on Si, backed by three Si) in a stack of SiO₂ on Si(001), by the passivant", "the step X–H + H₂O → X–OH + H₂ (X is the site's own atom), at the dangling bonds in a stack of SiO₂ on Si(001)"], "model": "The clean cell has 258 atoms and is 12.2 × 12.2 Å in the plane. It repeats 18 Å of Si and 12 Å of amorphous SiO₂, with no vacuum. In the plane the Si has r²SCAN's lattice constant (a = 5.444 Å). The film is one small, fully bonded network of about 2.3 g/cm³, which stands in for the glass. The channel's atoms with one, two and three bonds to O number 2, 6 and 2 at interface 1, and 4, 5 and 2 at interface 2. The cell is one of 48 networks that were annealed by switching bonds under a model of springs, with six H atoms on chosen sorts of site. The learned potential PET-MAD relaxed the lowest, and r²SCAN chose among eight for a low energy, a clean gap, a small field in the channel and a usual density. The cell was aged until 47 anneals and pushes with PET-MAD proposed nothing that r²SCAN put 0.01 eV lower. r²SCAN then relaxed its atoms and its period. A real interface has many local structures, and this is only one.", "method": "Plane-wave PAW DFT in our DFT code, with waves that fade out about a cutoff of 510 eV and end at 561, the one k-point (¼, ¼, ¼) and 0.01 eV of Gaussian smearing. A model of springs sketched routes for this step, with its possible partners and the sides from which they meet. A learned potential followed those, and proposed 3 routes. The meta-GGA r²SCAN took a single point at each one's top, and relaxed the ends of the lowest 2, with all atoms free in a fixed lattice. It ran a climbing-image nudged elastic band of five inner images on 2 of them, and the one with about the lowest top is given, with a preference for the named bonds and for low ends. The screened hybrid HSE06 then relaxed that route's ends and band again. The values in the double range-separated hybrid HISS are single points on HSE06's structures. The values in r²SCAN+rVV10 and the GGA RPBE are single points on r²SCAN's structures. The periodic images of each stage's fitted dipole are removed by this study's own model of layered dielectrics. Every functional's start, top and end were solved with a search for lower electronic states. This is one step at one site of one model, and another mechanism can be lower. The energies have no vibrations, tunnelling or temperature.", "known_errors": "Against 10 measured activation energies of H₂'s reaction with dangling bonds and of the H's loss, with zero-point terms, HSE06 was 0.35 eV off on average (16% of their size). That missed our marks, but beat predicting no change between like cases. The others' mean misses were: HISS 0.36 eV (17%), r²SCAN 0.39 eV (18%). At the Si and Ge of a channel, its barriers counted from H₂ in the gas were on average 0.33 eV too low (21%), and its energies to free an H atom 0.48 eV too high (18%). Some of the measured barriers count from H₂ dissolved in the oxide, which could move that first error by 0.1 eV (6%) either way. Those are all in Si, SiGe, SiC or SiO₂, and no other material's, passivant's or step's energy was checked. In 162 cases drawn at random, a wider search from another seed found a top over 0.1 eV lower in r²SCAN for 11, by up to 1.05 eV (65% of its barrier). In 124 cases, VASP's r²SCAN barrier on the same structures differed by 0.01 eV on average (0.9%).", "conventions": "The reaction energy is the end's less the start's. Each is this route's own local minimum, with the reactants or the products side by side, and their lowest form can lie well under it. Atoms keep their numbers in the clean stack, but for added ones and the site's own H, which follow those, and z runs across the layers. Each near atom is given in one periodic image, so a bond may cross the cell's edge. An IAO charge is an atom's charge in our DFT code's intrinsic atomic orbitals.", "bonds_in_HSE06": {"broken": ["Si1–H259", "O260–H262"], "formed": ["Si1–O260", "H259–H262"]}, "barrier_eV": {"HSE06": 1.69, "HISS": 1.84, "r²SCAN": 1.65, "r²SCAN+rVV10": 1.65, "RPBE": 1.62}, "reverse_barrier_eV": {"HSE06": 1.83, "HISS": 1.99, "r²SCAN": 1.84, "r²SCAN+rVV10": 1.83, "RPBE": 1.77}, "reaction_energy_eV": {"HSE06": -0.13, "HISS": -0.15, "r²SCAN": -0.19, "r²SCAN+rVV10": -0.18, "RPBE": -0.15}, "eV over the neutral passivated site alone and H₂O in the gas": {"start": {"HSE06": -0.03, "HISS": -0.09, "r²SCAN": -0.24, "r²SCAN+rVV10": -0.44, "RPBE": 0.31}, "top": {"HSE06": 1.66, "HISS": 1.75, "r²SCAN": 1.41, "r²SCAN+rVV10": 1.21, "RPBE": 1.93}, "end": {"HSE06": -0.17, "HISS": -0.24, "r²SCAN": -0.43, "r²SCAN+rVV10": -0.62, "RPBE": 0.16}}, "agreement_of_the_functionals": {"spread_of_the_barrier": "0.22 eV, or 13% of HSE06's barrier", "all_give_the_reaction_energy_one_sign": true}, "paths": {"HSE06": {"distance_along_it_angstrom": [0.0, 2.65, 5.38, 7.43, 8.81, 9.89, 11.73], "uncorrected_energy_eV": [0.0, 0.36, 1.69, -0.08, -0.1, -0.11, -0.14], "lengths_angstrom": {"Si1–H259": [1.47, 1.47, 1.77, 3.11, 3.22, 3.6, 3.84], "Si1–O260": [3.43, 3.3, 1.79, 1.64, 1.64, 1.64, 1.64], "H259–H262": [3.32, 2.14, 1.11, 0.74, 0.74, 0.74, 0.75], "O260–H262": [0.96, 0.96, 1.15, 2.34, 3.0, 2.6, 2.7]}}, "r²SCAN": {"distance_along_it_angstrom": [0.0, 1.97, 4.18, 6.12, 8.41, 10.1, 11.7], "uncorrected_energy_eV": [0.0, 0.09, 0.71, 1.65, -0.16, -0.14, -0.19], "lengths_angstrom": {"Si1–H259": [1.48, 1.47, 1.47, 1.76, 3.26, 3.14, 3.82], "Si1–O260": [3.39, 3.52, 2.96, 1.8, 1.64, 1.65, 1.65], "H259–H262": [3.32, 2.65, 1.93, 1.12, 0.74, 0.74, 0.74], "O260–H262": [0.96, 0.96, 0.96, 1.15, 2.43, 2.87, 2.73]}}}, "hydrogen's_vibrations_in_r²SCAN": {"moving_atoms_with_all_others_held": ["H259", "H262"], "harmonic_modes_per_cm": {"start": [321, 567, 637, 1189, 2239, 3671], "top": ["1307i", 553, 908, 1195, 1624, 1876], "end": [147, 228, 329, 424, 539, 4373]}, "zero_point_energy_to_add_eV": {"barrier": {"H": -0.153, "D": -0.108}, "reverse_barrier": {"H": 0.007, "D": 0.005}, "reaction_energy": {"H": -0.16, "D": -0.113}}}, "rates": {"about": "Estimates as (kT/h) exp(−barrier/kT), with any zero-point term above, and with no entropy or tunnelling. They are for atoms that already lie as at that end, so the supply of a reactant isn't in them. A barrier under 0.15 eV has none, nor has a path with no top between its ends, or an end that is held or that lies over a dip. The isotope ratio is from the harmonic partition functions of the modes above. An error of 0.1 eV is a factor of 18 at 125 °C, and of 6 at 400 °C.", "forward at 125 °C": {"log10_per_second": {"HSE06": -6.5, "HISS": -8.4, "r²SCAN": -6.0, "r²SCAN+rVV10": -6.0, "RPBE": -5.7}, "spread_in_decades": 2.7, "rate_over_that_with_D_for_every_moving_H": 4.6}, "forward at 400 °C": {"log10_per_second": {"HSE06": 1.6, "HISS": 0.5, "r²SCAN": 1.9, "r²SCAN+rVV10": 1.9, "RPBE": 2.2}, "spread_in_decades": 1.7, "rate_over_that_with_D_for_every_moving_H": 2.7}, "reverse at 125 °C": {"log10_per_second": {"HSE06": -10.3, "HISS": -12.4, "r²SCAN": -10.5, "r²SCAN+rVV10": -10.3, "RPBE": -9.6}, "spread_in_decades": 2.8, "rate_over_that_with_D_for_every_moving_H": 2.0}, "reverse at 400 °C": {"log10_per_second": {"HSE06": -0.6, "HISS": -1.8, "r²SCAN": -0.7, "r²SCAN+rVV10": -0.6, "RPBE": -0.2}, "spread_in_decades": 1.6, "rate_over_that_with_D_for_every_moving_H": 2.0}}, "electrons_in_HSE06": {"gap of Si, eV": 1.13, "start": {"iao_charges": {"H259": -0.07, "O260": -0.79, "H261": 0.4, "H262": 0.39, "Si1": 0.1}}, "top": {"iao_charges": {"H259": -0.23, "O260": -0.73, "H261": 0.4, "H262": 0.31, "Si1": 0.45}}, "end": {"iao_charges": {"H259": 0.02, "O260": -0.81, "H261": 0.4, "H262": -0.01, "Si1": 0.56}}}, "ends_in_HSE06": {"start": [{"atom": "H259", "bonds_angstrom": {"Si1": 1.475}}, {"atom": "O260", "bonds_angstrom": {"H261": 0.958, "H262": 0.961}, "bond_angles_degrees": [103.9]}, {"atom": "H261", "bonds_angstrom": {"O260": 0.958}}, {"atom": "H262", "bonds_angstrom": {"O260": 0.961}}, {"atom": "Si1", "bonds_angstrom": {"H259": 1.475, "Si11": 2.327, "Si13": 2.352, "Si9": 2.44}, "bond_angles_degrees": [102.3, 104.9, 108.0, 111.7, 113.4, 115.3]}], "end": [{"atom": "H259", "bonds_angstrom": {"H262": 0.746}}, {"atom": "O260", "bonds_angstrom": {"H261": 0.959, "Si1": 1.641}, "bond_angles_degrees": [118.9]}, {"atom": "H261", "bonds_angstrom": {"O260": 0.959}}, {"atom": "H262", "bonds_angstrom": {"H259": 0.746}}, {"atom": "Si1", "bonds_angstrom": {"O260": 1.641, "Si11": 2.321, "Si13": 2.366, "Si9": 2.441}, "bond_angles_degrees": [102.7, 104.2, 106.0, 111.7, 111.7, 118.9]}]}, "near_atoms_in_HSE06_angstrom": {"start": {"H262": [-1.06, -0.6, -1.95], "H259": [0.58, 0.65, 0.65], "O260": [-1.01, 0.02, -1.22], "H261": [-0.35, 0.66, -1.5], "Si1": [0.08, 0.37, 2.01], "O227": [2.39, -0.15, -0.96], "Si171": [2.19, -1.77, -1.1], "Si9": [-2.27, -0.25, 2.15], "O234": [1.9, -2.47, 0.33], "O188": [-3.05, -0.9, 0.85], "O233": [0.96, -2.4, -2.0], "O190": [2.03, 2.49, -1.03], "Si173": [3.13, 1.3, -0.77], "Si13": [1.45, -1.11, 3.22], "O206": [-2.84, 2.28, -0.82], "Si11": [0.26, 2.33, 3.26], "O214": [0.55, 0.65, -3.89], "O184": [-1.28, 3.76, 0.78], "O178": [3.81, 1.49, 0.69], "O244": [-1.38, -1.18, -3.84], "O187": [-4.09, -0.1, -1.34], "Si174": [-4.27, -1.16, -0.15], "Si161": [-3.76, 1.4, -1.82], "O248": [-3.12, 1.41, -3.3], "Si146": [-0.52, -0.18, -4.77], "O228": [-2.44, -3.21, -2.67], "Si175": [-1.66, -2.77, -3.99]}, "top, those over 0.1 Å from the start": {"H262": [0.0, 0.0, 0.0], "H259": [-0.09, -0.94, 0.59], "O260": [0.0, 1.12, 0.28], "H261": [0.67, 1.73, -0.1], "Si1": [-0.04, 0.29, 1.87], "O234": [1.98, -2.58, 0.29]}, "end, those over 0.1 Å from the start": {"H262": [-1.3, -0.6, -0.92], "H259": [-0.88, -0.63, -1.53], "O260": [0.44, 0.88, 0.53], "H261": [0.01, 0.45, -0.22]}}, "other_routes_in_r²SCAN": ["Its top lies 0.11 eV over the given one's."], "run_times": ["r²SCAN relaxation in our DFT code (258 atoms): 66 s on 16 vCPUs (AMD EPYC).", "r²SCAN single point with a search for lower states in our DFT code, 4 runs (258 to 261 atoms): 119 to 259 s each on 16 vCPUs (AMD EPYC, Intel Xeon).", "sketches of the reaction's routes from a model of springs: 5 s on 2 vCPUs (AMD EPYC).", "searches for saddles and their ends with a learned potential, and not DFT (261 atoms): 85 s on one shared H100.", "r²SCAN single point in our DFT code, 3 runs (261 atoms): 75 to 101 s each on 16 vCPUs (Intel Xeon).", "r²SCAN relaxation of a reaction's end in our DFT code, 4 runs (261 atoms): 98 to 466 s each on 16 vCPUs (AMD EPYC, Intel Xeon).", "r²SCAN elastic band in our DFT code, 2 runs (261 atoms): 1,927 to 2,516 s each on 16 vCPUs (AMD EPYC, Intel Xeon).", "HSE06 relaxation in our DFT code (258 atoms): 20 s on one H100.", "HSE06 single point with a search for lower states in our DFT code (258 atoms): 34 s on one H200.", "HSE06 relaxation of a reaction's end in our DFT code, 2 runs (261 atoms): 444 to 688 s each on 16 vCPUs (AMD EPYC, Intel Xeon).", "HSE06 elastic band in our DFT code (261 atoms): 5,365 s on 32 vCPUs (Intel Xeon).", "HSE06 single point with a search for lower states in our DFT code, 3 runs (261 atoms): 550 to 1,462 s each on 32 vCPUs (AMD EPYC, Intel Xeon).", "HISS single point with a search for lower states in our DFT code, 3 runs (261 atoms): 792 to 1,260 s each on 32 vCPUs (Intel Xeon).", "HISS single point with a search for lower states in our DFT code (258 atoms): 60 s on one H200.", "RPBE single point with a search for lower states in our DFT code, 4 runs (258 to 261 atoms): 65 to 511 s each on 16 vCPUs (AMD EPYC, Intel Xeon, Intel Xeon 6975P-C).", "r²SCAN+rVV10 single point with a search for lower states in our DFT code, 4 runs (258 to 261 atoms): 100 to 192 s each on 16 vCPUs (AMD EPYC, Intel Xeon).", "r²SCAN displacements of hydrogen in our DFT code, 3 runs (261 atoms): 276 to 1,234 s each on 16 vCPUs (AMD EPYC, Intel Xeon)."]}